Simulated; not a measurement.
{"formula": "Y2IrAl", "space_group": "P2_1/m", "property": "relaxed structure and formation energy", "method": {"name": "r²SCAN", "program": "dft", "known_error": "On alloys and other crystals with few anions or none in our tests, it missed measured formation enthalpies by 0.05 eV per atom and volumes by 1.5% on average. Its competing phases and elements may have used any of our builds. Put on one zero, their energies agreed within 0.13 meV per atom in nine of ten, but about one magnetic run in fifty ended in another state."}, "notes": ["A learned potential took the relaxation's first steps, and DFT finished it. No distortion of lower symmetry was looked for, except any that an order of spins or orbitals brings, so the crystal may be unstable against one.", "The values with spin–orbit coupling rest on a further run, with no atom moved. All the others leave it out.", "The hull is built from a list of measured and predicted phases of these elements, in the same method. Most of those were relaxed by a learned potential and then loosely by DFT, which in a few left the potential's cell as it was.", "In our tests the cohesive energies of 22 transition metals missed by 0.4 eV per atom on average, and a compound carries its elements' errors in proportion.", "The states at the Fermi level are averaged over about 0.1 eV.", "A label such as Y1 counts that element's sites, in the structure's order.", "The formation energy is relative to hcp Y (ferromagnetic in r²SCAN, unlike the real metal; the moments lower that metal by about 40 meV per Y atom), fcc Ir and fcc Al.", "Our list of phases has no other structure of this formula, so none was compared."], "values": {"formation_energy_eV_per_atom": -0.73, "energy_above_hull_meV_per_atom": 85, "cohesive_energy_eV_per_atom": 5.47, "band_gap_eV": 0.0, "states_at_fermi_level_per_eV_per_atom": 0.71, "unenhanced_sommerfeld_coefficient_mJ_per_K2_per_mol_of_atoms": 1.66, "density_g_per_cm3": 7.02, "volume_Å3_per_atom": 23.48, "magnetic_order": "none", "formation_energy_with_spin_orbit_eV_per_atom": -0.722, "band_gap_with_spin_orbit_eV": 0.0, "states_at_fermi_level_with_spin_orbit_per_eV_per_atom": 0.71, "dimensions_of_bonding": 3, "is_polar": false, "nearest_neighbours_Å": {"Ir–Al": 2.56, "Y–Ir": 2.83}, "neighbours": {"Y1": "3 Ir (2 at 2.83 and 1 at 3.44 Å), 4 Al (1 at 3.13, 2 at 3.16 and 1 at 3.26 Å) and 6 Y (2 at 3.70, 2 at 3.79 and 2 at 3.83 Å)", "Y2": "4 Ir (2 at 2.87, 1 at 3.08 and 1 at 3.52 Å), 3 Al (1 at 3.10 and 2 at 3.16 Å) and 4 Y (2 at 3.57 and 2 at 3.70 Å)", "Ir": "2 Al at 2.56 Å (97° apart) and 7 Y at 2.83 to 3.52 Å", "Al": "2 Ir at 2.56 Å (97° apart) and 7 Y at 3.10 to 3.26 Å"}, "shortest_distances_of_other_pairs_Å": {"Ir–Ir": 3.83, "Al–Al": 3.83}, "lowest_mixture_of_other_formulas": [{"formula": "Y6Ir5Al7", "space_group": "P6_3/mcm", "share_of_atoms": 0.543, "formation_energy_eV_per_atom": -0.984, "structure_is_by_analogy": true}, {"formula": "Y5Ir2", "space_group": "C2/c", "share_of_atoms": 0.302, "formation_energy_eV_per_atom": -0.685, "structure_is_from": "the Materials Project"}, {"formula": "Y8IrAl3", "space_group": "P6_3mc", "share_of_atoms": 0.155, "formation_energy_eV_per_atom": -0.471, "structure_is_from": "our own calculations"}], "energy_above_that_mixture_meV_per_atom": 85}, "structure": {"cell": {"a": 6.08, "b": 3.834, "c": 8.545, "beta": 109.44}, "sites": [["Y", "2e", 0.1932, 0.25, 0.4046], ["Y", "2e", 0.7382, 0.25, 0.9472], ["Ir", "2e", 0.1248, 0.25, 0.7884], ["Al", "2e", 0.6482, 0.25, 0.284]], "relaxed_in": "r²SCAN", "before_relaxation": {"source": "a calculated one from the Alexandria database", "space_group": "P2_1/m", "cell": {"a": 6.066, "b": 3.869, "c": 8.493, "beta": 109.07}, "sites": [["Y", "2e", 0.1955, 0.25, 0.4071], ["Y", "2e", 0.7377, 0.25, 0.945], ["Ir", "2e", 0.1243, 0.25, 0.7879], ["Al", "2e", 0.6457, 0.25, 0.2838]]}}, "notes_on_the_results": {"notes": ["No lower state came from starting with parallel or opposed spins."]}, "run_times": {"relaxation_and_ground_state": ["The learned potential PET-MAD, first guess at the structure, which DFT may not use (8 atoms): 14 s on 4 vCPUs (AMD EPYC).", "r²SCAN single point, 9 runs (8 atoms): from 7 s (192 k-points, light settings) to 48 s (168 k-points, spin-polarised, light settings) on 4 vCPUs, summing to 3.8 min.", "r²SCAN single point, 3 runs: from 10 s (16 atoms, 96 k-points, spin-polarised, light settings) to 18 s (16 atoms, 84 k-points, spin-polarised, light settings) on 16 vCPUs (AMD EPYC), summing to 39 s.", "r²SCAN relaxation (8 atoms, 240 k-points, 6 steps): 10 s on 16 vCPUs (AMD EPYC).", "r²SCAN single point with band energies (8 atoms, 240 k-points, bands at 317 k-points): 11 s on 16 vCPUs (AMD EPYC).", "r²SCAN single point with density of states (8 atoms, 96 k-points, 768-point k-mesh for the density of states): 8 s on 16 vCPUs (AMD EPYC).", "r²SCAN+SOC single point with density of states (8 atoms, 96 k-points, 768-point k-mesh for the density of states): 25 s on 16 vCPUs (AMD EPYC).", "Together these used 41 vCPU-minutes."]}}